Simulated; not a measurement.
{"formula": "Ca4O3(OH)2", "space_group": "P-3m1", "property": "phonon spectrum", "method": {"name": "harmonic phonons by finite displacements in r²SCAN+rVV10", "program": "Our DFT code for the forces and phonopy 4.13 for the interpolation, with our own scripts for the force constants and sums", "known_error": "In our tests of r²SCAN, 11 of 136 crystals with a measured structure had an imaginary mode, and in 7 crystals whose lowest mode was at 20i to 73i cm⁻¹, VASP's lay within 9 cm⁻¹ of it."}, "notes": ["The force constants are from frozen waves at 8 distinct wavevectors, on a superlattice that is at least 13 Å across.", "The LO–TO splitting is from Born charges and ε∞ found by perturbation theory in our DFT code with r²SCAN.", "The optical frequencies at Γ are without the shift of the longitudinal modes.", "The zone's boundary is listed only where a wave doubles the cell.", "The dispersion's lines are in the reciprocal axes of the conventional cell, and run from Γ up to the wave that doubles the primitive cell. A point with * is interpolated, which is least sure for the lowest branches, and can make a real mode imaginary. At ζ = 0 the longitudinal modes have their shift for that direction. A mode with * that lies below the lowest calculated one may be the interpolation's own error.", "A negative frequency is an imaginary one.", "Wavevectors q are in the reciprocal axes of the conventional cell.", "The remaining notes are on the crystal's structure and ground state.", "The gap in r²SCAN+rVV10 is typically 20 to 30% too narrow, by our tests."], "caution": "Some of these results are doubtful; see the notes after them.", "structure": {"cell": {"a": 3.429, "c": 13.079}, "sites": [["Ca", "2c", 0, 0, 0.3146], ["Ca", "2d", "1/3", "2/3", 0.1046], ["O", "1a", 0, 0, 0], ["O", "2d", "1/3", "2/3", 0.4058], ["O", "2d", "1/3", "2/3", 0.7907], ["H", "2d", "1/3", "2/3", 0.4795]], "relaxed_in": "r²SCAN+rVV10", "starting_structure": "a calculated one, made by putting other elements into a structure from the Materials Project or the Crystallography Open Database and relaxing it with the learned potential PET-OMat"}, "values": {"has_imaginary_modes": true, "most_imaginary_frequency_cm-1": -184, "most_imaginary_at": "q = (1/4, 1/4, 1/2)", "highest_frequency_cm-1": 3813, "optical_frequencies_at_gamma_cm-1": [79, 79, 123, 123, 142, 166, 166, 217, 218, 218, 283, 283, 291, 291, 304, 304, 306, 306, 319, 327, 327, 341, 446, 458, 512, 536, 720, 720, 3764, 3804], "highest_longitudinal_frequency_at_gamma_cm-1": 3813, "frequencies_at_zone_boundary_cm-1": {"M": [-150, 161, 162, 167, 169, 187, 200, 205, 216, 252, 274, 290, 301, 301, 306, 311, 318, 318, 319, 326, 335, 341, 357, 369, 379, 407, 438, 463, 523, 797, 805, 3768, 3776], "L": [-150, 161, 162, 167, 168, 186, 200, 207, 212, 262, 266, 291, 301, 302, 306, 313, 318, 318, 319, 322, 328, 354, 357, 369, 374, 406, 437, 466, 523, 797, 805, 3768, 3776], "A": [32, 32, 62, 67, 67, 110, 128, 128, 164, 164, 218, 218, 233, 281, 281, 294, 294, 301, 301, 308, 308, 312, 327, 327, 442, 450, 509, 536, 551, 720, 720, 3764, 3812]}, "dispersion_cm-1": {"(ζ, 0, 0)": {"ζ = 0": [0, 0, 0, 79, 79, 123, 124, 142, 166, 166, 217, 218, 232, 283, 291, 291, 304, 304, 306, 306, 319, 327, 327, 341, 446, 458, 512, 536, 575, 720, 720, 3764, 3804], "ζ = 1/4": [86, 114, 115, 129, 140, 157, 171, 185, 196, 220, 225, 255, 281, 291, 292, 297, 297, 306, 312, 318, 318, 319, 338, 361, 416, 438, 479, 512, 563, 759, 762, 3765, 3787], "ζ = 1/2": [-150, 161, 162, 167, 169, 187, 200, 205, 216, 252, 274, 290, 301, 301, 306, 311, 318, 318, 319, 326, 335, 341, 357, 369, 379, 407, 438, 463, 523, 797, 805, 3768, 3776]}, "(ζ, ζ, 0)": {"ζ = 0": [0, 0, 0, 79, 79, 123, 124, 142, 166, 166, 217, 218, 232, 283, 291, 291, 304, 304, 306, 306, 319, 327, 327, 341, 446, 458, 512, 536, 575, 720, 720, 3764, 3804], "ζ = 1/3*": [-219, 174, 179, 200, 200, 232, 232, 248, 252, 252, 287, 287, 298, 308, 321, 321, 321, 330, 336, 336, 343, 343, 352, 352, 394, 396, 410, 410, 638, 638, 878, 3771, 3771], "ζ = 1/2": [-150, 161, 162, 167, 169, 187, 200, 205, 216, 252, 274, 290, 301, 301, 306, 311, 318, 318, 319, 326, 335, 341, 357, 369, 379, 407, 438, 463, 523, 797, 805, 3768, 3776]}, "(0, 0, ζ)": {"ζ = 0": [0, 0, 0, 79, 79, 123, 123, 142, 166, 166, 217, 218, 218, 283, 283, 291, 291, 304, 304, 306, 306, 319, 327, 327, 433, 458, 508, 536, 552, 720, 720, 3764, 3813], "ζ = 1/4*": [21, 21, 39, 74, 74, 126, 126, 128, 165, 165, 218, 218, 226, 282, 282, 292, 292, 303, 303, 307, 307, 316, 327, 327, 437, 455, 508, 536, 551, 720, 720, 3764, 3813], "ζ = 1/2": [32, 32, 62, 67, 67, 110, 128, 128, 164, 164, 218, 218, 233, 281, 281, 294, 294, 301, 301, 308, 308, 312, 327, 327, 442, 450, 509, 536, 551, 720, 720, 3764, 3812]}}, "density_of_states": {"bin_width_cm-1": 200, "percent_of_modes": [20, 53, 13, 4, 2, 0, 0, 0, 0, 0, 0, 0, 0, 0, 0, 0, 0, 0, 6, 0], "percent_imaginary": 2.1}, "mean_frequency_cm-1": null, "zero_point_energy_meV_per_atom": null, "vibrational_entropy_J_per_K_mol_atoms": null, "isochoric_heat_capacity_J_per_K_mol_atoms": null}, "ground_state": {"method": "r²SCAN+rVV10", "program": "our DFT code", "energy_above_hull_meV_per_atom": 11, "magnetic_order": "none"}, "notes_on_the_results": {"notes": ["There are imaginary modes at 4 of the 8 wavevectors that were calculated. The lowest calculated mode is 184i cm⁻¹ at q = (1/4, 1/4, 1/2). It has 91% of its kinetic energy on H, and moves the atoms mostly perpendicular to c. H moves furthest. So the crystal would distort at 0 K, unless zero-point motion prevents it. Heat can make such a structure stable, which harmonic phonons can't show.", "The sums over the modes don't count as values, since they need every mode to be real. With every imaginary mode, which is 2.1% of all, taken as a real one of the same size, the sums over the zone give a mean frequency of 530 cm⁻¹, a zero-point energy of 98.6 meV per atom, and at 298 K an entropy of 18.4 and a heat capacity of 19.0 J/(K·mol of atoms). The lowest gap in the spectrum runs from 878 to 3764 cm⁻¹."]}, "run_times": {"this_property": ["Our DFT code, r²SCAN+rVV10 single point, 13 runs (11 atoms, 96 k-points): 10 to 21 s each on 4 vCPUs (Intel Xeon), summing to 3.5 min.", "Our DFT code, r²SCAN+rVV10 single point, 71 runs: from 7 s (22 atoms, 48 k-points) to 25 s (44 atoms, 24 k-points) on 16 vCPUs, summing to 17 min.", "Our DFT code, r²SCAN DFPT permittivity and Born charges with their ground state (11 atoms, 98 k-points, further k-points of its own for the field's response): 6 s on 16 vCPUs (Intel Xeon).", "phonopy, phonon spectrum and thermal properties from given force constants (11 atoms): 5 s on 4 vCPUs (AMD EPYC).", "phonopy, phonon density of states from given force constants (11 atoms): 3 s on 4 vCPUs (AMD EPYC).", "phonopy, phonon dispersion from given force constants (11 atoms): 2 s on 4 vCPUs (AMD EPYC).", "Together these used 4.8 vCPU-hours."]}}